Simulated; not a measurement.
{"formula": "Ag2Au3Zn8", "space_group": "C2/m", "property": "Mössbauer parameters", "of": {"nucleus": "197Au"}, "method": {"name": "r²SCAN", "program": "dft", "known_error": "Those of linear gold(I) were 11 to 38% too small, and those of square-planar gold(III) up to 1.9 mm/s off, most of all where the measured one is near zero."}, "notes": ["Spin–orbit coupling is left out, which can move the gradients at and beside Au. In our tests it moved some heavy elements' by next to nothing, and Bi's in Bi₂Se₃ by over half.", "The line was fitted to shifts from −1.47 to +2.45 mm/s, so one outside that range may be further off."], "structure": {"cell": {"a": 10.288, "b": 9.076, "c": 4.66, "beta": 106.77}, "sites": [["Ag", "4i", 0.2947, 0, 0.1375], ["Au", "2a", 0, 0, 0], ["Au", "4h", 0, 0.2562, 0.5], ["Zn", "4i", 0.1478, 0, 0.5672], ["Zn", "4i", 0.4241, 0, 0.7144], ["Zn", "8j", 0.1461, 0.2472, 0.1068]], "relaxed_in": "r²SCAN", "starting_structure": "a calculated one from the Alexandria database"}, "values": {"sites": {"Au1": {"isomer_shift_mm_per_s": null, "quadrupole_splitting_mm_per_s": -1.14, "Vzz_1e21_V_per_m2": -10.3, "asymmetry": 0.54, "Vzz_axis": "towards a neighbouring Ag"}, "Au2": {"isomer_shift_mm_per_s": null, "quadrupole_splitting_mm_per_s": 1.53, "Vzz_1e21_V_per_m2": 13.7, "asymmetry": 0.55, "Vzz_axis": "at 90° to its shortest bond (to Zn)"}}}, "ground_state": {"method": "r²SCAN", "program": "dft", "energy_above_hull_meV_per_atom": 80, "magnetic_order": "none"}, "notes_on_the_results": {"notes": ["The parameters are for atoms at rest. Velocities are for the γ ray of 77.3 keV. The splitting has the sign of eQVzz, for the ground level's tabulated quadrupole moment Q of +547 mb (Stone, IAEA, INDC(NDS)-0833, 2021). A site's number counts its element's sites in the structure's order.", "At Au1 the isomer shift comes out as +1.71 mm/s.", "At Au2 the isomer shift comes out as +3.08 mm/s.", "By Löwdin's projections in the DFT code, Au1's d orbitals hold 9.78 electrons, and dxy + dx²−y² − (dxz + dyz)/2 − dz² is +0.01, with z along the axis of Vzz; Au2's d orbitals hold 9.79 electrons, and dxy + dx²−y² − (dxz + dyz)/2 − dz² is −0.03, with z along the axis of Vzz. These counts move charge from anions to cations, so they compare only between sites with like neighbours, and to about 0.03 electron. A positive imbalance makes Vzz more positive, but uneven p orbitals, which aren't counted, often outweigh it.", "The isomer shift is against a source in Pt, from the density at the nucleus by a straight line that is fitted to the measured shifts of 12 sites. It misses those by nearly a fifth of their range, so the shift isn't given as a value."]}, "run_times": {"this_property": ["r²SCAN single point with electric field gradients (13 atoms, 1,008 k-points): 26 s on 16 vCPUs (Intel Xeon).", "r²SCAN single point with electric field gradients on a coarser k-mesh as a check (13 atoms, 432 k-points): 18 s on 4 vCPUs (AMD EPYC).", "r²SCAN single point (13 atoms, 432 k-points): 18 s on 16 vCPUs (AMD EPYC).", "Together these used 13 vCPU-minutes."]}}